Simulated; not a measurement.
{"formula": "K3Pr2HoTe6", "space_group": "C2/m", "property": "band gap", "method": {"name": "HSE06, without phonons or spin–orbit coupling, but for the values that name the coupling", "program": "our DFT code", "known_error": "In our tests on six semiconductors with 4f electrons in the core, HSE06's gap was narrower than the measured one, mostly an edge of absorption, by 0.35 eV on average and by up to 0.6."}, "notes": ["HSE06's band edges were sought on its k-mesh, at points where the ground state's bands lie at or near their edges, and where its own levels pointed to a narrower gap. So a place that symmetry doesn't fix is usually taken from those bands, and is only rough.", "Real 4f levels can lie within the gap, and absorb light below it.", "Coordinates of k are in the reciprocal axes of the conventional cell.", "The remaining notes are on the crystal's structure and ground state.", "Pr and Ho are calculated as trivalent, with their 4f electrons held in the core, so those moments and levels are left out. Their PAW files are pslibrary's, regenerated with an added f projector that was set by agreement with VASP.", "The ground state's values with spin–orbit coupling are our DFT code's without it, plus the changes that VASP finds in r²SCAN, since our DFT code can't add it with our PAW files that hold 4f electrons in the core."], "caution": "The crystal's structure or ground state is in some doubt; see the notes after the results.", "values": {"band_gap_eV": 1.88, "gap_type": "indirect", "valence_top_at": "Γ", "conduction_bottom_at": "zone-boundary point k = (0, 1, 0)", "least_direct_gap_eV": 2.47, "least_direct_gap_at": "near k = (0, 0.84, 0)", "band_gap_with_spin_orbit_eV": 1.59, "least_direct_gap_with_spin_orbit_eV": 2.35}, "structure": {"cell": {"a": 7.892, "b": 13.671, "c": 8.526, "beta": 108}, "sites": [["K", "2a", 0, 0, 0], ["K", "4g", 0, 0.3299, 0], ["Pr", "4h", 0, 0.1662, 0.5], ["Ho", "2d", 0, 0.5, 0.5], ["Te", "4i", 0.2499, 0, 0.7175], ["Te", "8j", 0.2335, 0.3385, 0.7163]], "relaxed_in": "r²SCAN+rVV10", "starting_structure": "a calculated one from the Alexandria database"}, "ground_state": {"method": "r²SCAN+rVV10", "program": "our DFT code", "energy_above_hull_meV_per_atom": 4, "band_gap_eV": 1.52, "band_gap_with_spin_orbit_eV": 1.23, "magnetic_order_without_4f_moments": "none"}, "notes_on_the_results": {"notes": ["The gap with spin–orbit coupling is HSE06's, less the 0.29 eV that the coupling takes from the gap in VASP's r²SCAN on this structure. That is only an estimate, and may be too wide, since VASP's band edges weren't searched for. The least direct gap with it is estimated in the same way. The coupling can't be added in our DFT code, since our PAW files with 4f electrons in the core are only scalar-relativistic.", "The remaining notes are on the crystal's structure and ground state.", "The ground state's band edges weren't searched for again with spin–orbit coupling, so its gap with that may be too wide."]}, "run_times": {"this_property": ["Our DFT code, HSE06 single point with band energies (12 atoms, 3×3×3 k-mesh, bands at 8 k-points): 4.9 min on 16 vCPUs (Intel Xeon)."]}}